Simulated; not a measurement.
{"formula": "Cu3Ge", "space_group": "Pmmn", "property": "barrier to an atom's migration", "of": {"atom": "Cu", "mechanism": "vacancy", "path": "the easiest that leads in all three directions"}, "method": {"name": "r²SCAN in a supercell, on paths from nudged elastic bands in the learned potential PET-MAD", "program": "The DFT code, with UPET 0.3.1 and ASE 3.30 for the paths", "known_error": "For vacancies in eight pure metals in our tests, plain r²SCAN missed measured barriers by 0.12 eV on average."}, "notes": ["The barrier is the least energy, above the lowest form of one isolated vacancy, at which the hops that were found join into one network in three directions. The energy to make the vacancy, its binding to other defects, and zero-point motion are left out.", "The supercell has 64 atoms and repeats every 9.9 Å, with the crystal's lattice held. The vacancy is neutral, since the crystal is a metal.", "The potential's own values, the neighbours at the saddle and the size corrections come from structures that the learned potential PET-MAD relaxed and DFT didn't. The potential was trained on r²SCAN.", "Each energy has its own size correction, for the strain between the defect and its periodic copies, which the potential finds in a cell of 256 atoms.", "An element's sites are numbered in the order in which the structure lists them.", "Fixed settings of the search for hops, unless a run says otherwise: BFGS relaxes the defect's forms to 0.015 eV/Å or for 150 steps, whichever comes first. A band starts with 5 to 9 images between its ends, and has springs of 1 eV/Å² and the improved tangent. FIRE moves it to 0.3 eV/Å or for 25 steps, and then, with its top image climbing and looser limits for the others, to 0.04 eV/Å or for 80 steps. A band that passes a resting place is split there. A top image that hasn't settled is then moved on its own, by BFGS. A hop is given up if its ends relax to other places, if over 0.12 eV/Å is left on its top image, or if an atom jumps over 2.2 Å between images. In a larger cell BFGS relaxes each form and saddle to 0.01 eV/Å or for 110 steps, with a saddle kept from moving along its band. Any band still running 120 minutes into the search is stopped, and so is any relaxation at 180 minutes.", "Fixed settings of DFT's correction of a hop: it takes up to 10 quasi-Newton steps, which start from the potential's force constants and move no atom over 0.2 Å. They end once the next is predicted to change the energy by under 0.02 eV, or 0.06 after the last that is allowed, and that change is added. A saddle whose first forces reach 0.15 eV/Å (rms) is also tested by a step off it, if any step is left."], "caution": "Some of these results are doubtful; see the notes after them.", "structure": {"origin_choice": 2, "cell": {"a": 4.173, "b": 5.237, "c": 4.527}, "sites": [["Cu", "2a", 0.25, 0.25, 0.1648], ["Cu", "4e", 0.25, 0.0014, 0.6638], ["Ge", "2b", 0.25, 0.75, 0.1755]], "relaxed_in": "r²SCAN", "starting_structure": "a calculated one from the Materials Project"}, "values": {"barrier_in_all_three_directions_eV": 0.54, "hops_calculated_in_DFT": [{"between": "Cu1 and Cu2", "length_Å": 2.61, "direction": "along ⟨012⟩", "saddle_above_the_lowest_form_eV": 0.48}, {"between": "Cu1 and Cu2", "length_Å": 2.59, "saddle_above_the_lowest_form_eV": 0.51}, {"between": "Cu1 and Cu2", "length_Å": 2.62, "direction": "along ⟨012⟩", "saddle_above_the_lowest_form_eV": 0.54}], "energy_above_the_lowest_form_eV": {"Cu1": 0.0, "Cu2": 0.03}, "neighbours_of_the_moving_atom": {"at_the_limiting_saddle": "3 Ge at 2.32 to 2.38 Å and 5 Cu at 2.49 to 2.71 Å", "nearest_other_atom_there": "Cu at 3.30 Å", "nearest_Ge_there_had_they_not_moved": "2.08 to 2.31 Å", "nearest_Ge_when_it_is_on_its_lattice_site": "4 at 2.56 to 2.66 Å"}, "size_correction_in_the_barrier_eV": 0.0, "by_the_learned_potential_alone": {"barrier_in_all_three_directions_eV": 0.57, "energies_along_the_limiting_hop_without_size_correction_eV": [0.0, 0.17, 0.42, 0.57, 0.48, 0.24, 0.07], "limiting_hop_bows_by_Å": 0.2}}, "ground_state": {"method": "r²SCAN", "program": "dft", "energy_above_hull_meV_per_atom": 15, "magnetic_order": "none"}, "notes_on_the_results": {"notes": ["As the potential relaxes it, without DFT, the vacancy is lowest at Cu1. It is 0.08 eV higher at Cu2.", "For the lowest vacancy, the limiting saddle, the other form and the other saddles, DFT's energy is that of a structure which the potential relaxed and DFT didn't, since DFT's forces on it were already small. Only hops between Cu's own sites were tried, though in an alloy a path through another element's may be lower.", "On the potential's vacancy and saddle, r²SCAN found forces of 0.03 eV/Å (rms), so small that the energy to be gained by relaxing was only estimated.", "The easiest path, which crosses the crystal in the ab plane, takes 0.49 eV, by a calculation that rests partly on structures which only the potential relaxed.", "In the supercell the potential has 0.53 eV for the saddle that limits its own easiest path, and on the same structures, with no atom moved, a second potential, PET-OMat, has 0.50 eV.", "The search follows a limited number of forms and hops, and can miss a lower path. Of 9 candidate hops, 6 were followed to a saddle."]}, "run_times": {"this_property": ["The learned potential PET-MAD, relaxations and nudged elastic bands for a vacancy's hops (63 atoms, at least 6 paths, minima and saddles relaxed again with 255 atoms): 2.4 min on 16 vCPUs (AMD EPYC).", "The learned potential PET-MAD, finite-difference Hessian to precondition DFT's steps, 5 runs (63 atoms): 40 to 59 s each on 4 vCPUs, summing to 4.0 min.", "r²SCAN single point, 5 runs (63 atoms, 72 k-points): 73 s to 2.6 min each on 16 vCPUs, summing to 10 min.", "Together these used 3.6 vCPU-hours."]}}